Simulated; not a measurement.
{"formula": "K2TcBr6", "space_group": "Fm-3m", "property": "Bader charges", "method": {"name": "r²SCAN+rVV10, with Bader's analysis of the density", "program": "our DFT code", "known_error": "In our tests on over 100 crystals, our DFT code's and VASP's mean charges of an element differed by 0.01 e in the median, and by about 0.3 e at most, in perchlorates, where our DFT code's match a calculation with all the electrons."}, "notes": ["A Bader charge is not an oxidation state: in a salt it's usually smaller, and in an alloy it also counts how the atoms share the space.", "Our own script averages the atoms' charges, and gives any maximum of the density on a bond between two like atoms of a non-metal or metalloid to those atoms.", "The remaining notes are on the crystal's structure and ground state.", "Without a U, the gap in r²SCAN+rVV10 of a compound with moments on an open d shell can be several times too narrow.", "r²SCAN+rVV10 can choose the wrong magnetic order, or give one to a crystal that really has none."], "values": {"mean_charges_e": {"K": 0.88, "Tc": 1.42, "Br": -0.53}, "mean_basin_volumes_Å3": {"K": 22.7, "Tc": 13.7, "Br": 35.4}}, "structure": {"cell": {"a": 10.281}, "sites": [["K", "8c", 0.25, 0.25, 0.25], ["Tc", "4a", 0, 0, 0], ["Br", "24e", 0.2444, 0, 0]], "relaxed_in": "r²SCAN+rVV10", "starting_structure": "a calculated one from the Materials Project"}, "ground_state": {"method": "r²SCAN+rVV10", "program": "our DFT code", "energy_above_hull_meV_per_atom": 6, "magnetic_order": "antiferromagnetic"}, "notes_on_the_results": {"notes": ["The remaining notes are on the crystal's structure and ground state.", "The crystal lies 6 meV per atom above another structure of this formula, one built by analogy with a form of K₂TcI₆, in space group P2_1/c."]}, "run_times": {"this_property": ["Our DFT code, r²SCAN+rVV10 single point with Bader charges (18 atoms, 108 k-points, spin-polarised): 29 s on 16 vCPUs (Intel Xeon)."]}}